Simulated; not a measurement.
{"material": "amorphous Zr₃₆Hf₃₄La₃₀ oxide", "family": "amorphous high-κ oxides", "design": {"base": "Hf", "second": "Zr", "second_percent": 36, "third": "La", "third_percent": 30, "fourth": null, "fourth_percent": 0, "nitrogen": 0}, "nominal_atomic_percent": {"Hf": 11.93, "La": 10.53, "O": 64.91, "Zr": 12.63}, "method": "One cell of this glass, which learned potentials quenched from the melt and DFT then relaxed. One cell's values scatter about the glass's. Springs kept the hot anions from pairing. So fast a quench leaves more disorder than a real glass has, and the composition may really crystallise or unmix. VASP then calculated the cells in r²SCAN+rVV10 at one k-point, without spin. A cell counts as relaxed if no force is over 0.15 eV/Å. A learned potential proposes how the ions follow a strain or a field, and directions in which it slides are pinned. That can leave one cell's modulus a fifth too high. The moduli are Voigt's averages, an upper bound. Neighbours are counted within 1.32 times the cation's usual distance to its three nearest anions, and their means are over the cations. The mean bond length averages each kind of bond's median. The formation energy is from the elements' crystals and molecules, whose runs had their own cutoff and k-meshes, with no correction. The electrons' responses are plain r²SCAN's. The spectrum is of independent electrons on a finer mesh, with the empty bands raised by HSE06's shift. Tauc's line is fitted where α is 30,000 to 200,000 per cm, and no gap is given where it ends well below the cells' lowest transitions. The index is at 633 nm, from ε∞ in a finite field, with that spectrum's dispersion.", "check_against_measurements": {"summary": "Against measurements on dense films and bulk glasses of oxides and oxynitrides, this method's mean error, and its root-mean-square error in a change, were: density 1% low and 5% (45 cases); Young's modulus 18% low and 21% (29 cases); index 1% high and 3% (34 cases); dielectric constant κ 3% low and 37% (76 cases); Tauc gap 13% low and 23% (31 cases, and 1 with no value). Over amorphous materials of all sorts, they were 1% high and 2% for 50 bond lengths, and 1% high and 13% for 53 coordination numbers. No formation energy or thermal conductivity was compared.", "properties": {"density": {"bar": "met", "least_change_taken_as_resolved": "12%"}, "Young's modulus": {"bar": "missed, with an error in a change of 21% (23% among films), against a bar of 11% and 64% for predicting no change", "least_change_taken_as_resolved": "26%"}, "refractive index": {"bar": "missed, with an error in a change of 4.1% among films, against a bar of 3.5% and 19% for predicting no change", "least_change_taken_as_resolved": "7%"}, "dielectric constant κ": {"bar": "missed, with an error in a change of 37% (45% among films), against a bar of 15% and 90% for predicting no change", "least_change_taken_as_resolved": "57%"}, "Tauc gap": {"bar": "missed, with an error in a change of 23%, against a bar of 9% and 39% for predicting no change", "least_change_taken_as_resolved": "26%"}, "mean bond length": {"bar": "missed, with an error in a change of 2.7% among films, against a bar of 2% and 22% for predicting no change", "least_change_taken_as_resolved": "4%"}, "mean coordination number": {"bar": "missed, with an error in a change of 13% (15% among films), against a bar of 10% and 69% for predicting no change", "least_change_taken_as_resolved": "17%"}}}, "known_limit": "In the comparison with measurements, five of nine films with much La or Zr had a calculated κ of 1.6 to 1.8 times the measured one, though two of LaLuO₃ had a third too little. So a rise in κ that comes from adding either may not be real.", "atoms_in_the_cell": {"Hf": 12, "La": 10, "O": 65, "Zr": 13}, "density_g_per_cm3": 6.841, "youngs_modulus_gpa": 105.331, "mean_coordination": 6.543, "mean_bond_length_angstrom": 2.25, "formation_energy_ev_per_atom": -3.695, "bulk_modulus_gpa": 97.218, "shear_modulus_gpa": 39.916, "failures": [], "structure_from_the_learned_potential": {"cubic_cell_side_angstrom": 11.223, "positions_angstrom": {"Hf": [[1.76, 2.738, 4.883], [8.339, 9.781, 1.294], [8.655, 2.103, 10.512], [1.49, 0.535, 7.319], [3.155, 0.801, 1.921], [8.814, 1.277, 2.706], [10.832, 3.859, 9.038], [10.54, 5.173, 5.196], [6.862, 8.538, 9.766], [6.372, 3.37, 8.648], [4.666, 8.657, 0.766], [5.64, 10.62, 3.51]], "La": [[7.361, 9.561, 6.44], [2.794, 2.787, 9.713], [5.027, 0.115, 9.805], [3.317, 8.478, 4.917], [8.313, 6.174, 7.549], [1.639, 6.025, 7.836], [3.607, 4.825, 2.903], [10.801, 4.19, 1.761], [2.029, 9.018, 10.054], [9.211, 2.297, 6.51]], "O": [[9.924, 9.658, 5.096], [10.281, 5.869, 9.158], [10.967, 10.749, 7.734], [10.967, 6.934, 6.109], [6.629, 2.048, 10.374], [6.939, 2.303, 6.973], [9.39, 8.071, 1.637], [9.253, 8.762, 7.854], [2.79, 8.061, 0.982], [9.003, 5.386, 0.613], [0.082, 3.66, 4.185], [5.082, 6.098, 4.474], [1.589, 5.253, 1.76], [1.771, 1.509, 0.399], [3.641, 10.641, 3.584], [9.083, 0.29, 0.151], [8.457, 3.666, 8.987], [0.418, 8.643, 3.37], [3.766, 6.91, 6.851], [2.947, 1.542, 6.184], [7.216, 10.302, 8.788], [3.694, 4.643, 8.121], [1.309, 4.474, 9.703], [0.46, 1.135, 5.33], [8.797, 4.583, 5.757], [5.633, 4.202, 1.548], [6.019, 0.187, 5.332], [7.688, 9.188, 3.238], [10.504, 2.819, 10.81], [4.275, 1.881, 0.294], [6.551, 9.568, 0.375], [5.55, 7.063, 10.973], [9.882, 10.723, 2.531], [4.794, 2.051, 8.297], [8.627, 1.475, 4.572], [3.012, 6.873, 9.551], [5.622, 8.929, 5.092], [5.012, 1.34, 2.76], [8.124, 7.398, 5.101], [3.875, 10.54, 0.653], [5.681, 4.714, 10.03], [10.617, 1.95, 2.172], [9.115, 1.123, 8.808], [1.094, 8.264, 8.146], [2.672, 6.91, 3.482], [2.523, 4.561, 5.391], [7.133, 0.256, 2.135], [6.167, 5.038, 7.414], [1.396, 9.907, 5.746], [2.558, 2.522, 3.13], [10.397, 6.176, 3.386], [2.758, 11.185, 8.74], [4.745, 9.058, 9.776], [0.386, 7.428, 0.127], [6.888, 6.576, 2.092], [7.8, 6.676, 9.954], [0.059, 10.441, 10.487], [6.402, 7.699, 7.965], [4.909, 3.334, 5.128], [5.15, 8.679, 2.688], [0.858, 2.127, 8.34], [11.086, 4.22, 7.029], [1.3, 11.093, 2.341], [8.847, 8.941, 10.557], [8.082, 2.692, 1.334]], "Zr": [[4.755, 6.374, 8.938], [11.014, 8.867, 6.781], [4.454, 5.078, 6.16], [0.295, 10.649, 4.099], [1.294, 7.256, 2.021], [0.11, 0.577, 0.808], [9.59, 10.456, 9.261], [5.094, 1.746, 6.19], [9.737, 6.984, 10.85], [5.985, 2.283, 1.274], [6.878, 5.562, 0.414], [6.468, 7.424, 3.821], [9.605, 8.085, 3.657]]}}, "structure_relaxed_by_dft": {"cubic_cell_side_angstrom": 11.18, "positions_angstrom": {"Hf": [[1.761, 2.733, 4.873], [8.292, 9.745, 1.269], [8.605, 2.111, 10.495], [1.488, 0.512, 7.27], [3.131, 0.784, 1.906], [8.76, 1.25, 2.725], [10.789, 3.796, 9.013], [10.526, 5.167, 5.158], [6.849, 8.5, 9.693], [6.368, 3.352, 8.611], [4.656, 8.611, 0.757], [5.616, 10.557, 3.501]], "La": [[7.387, 9.559, 6.373], [2.8, 2.774, 9.654], [5.012, 0.093, 9.75], [3.288, 8.438, 4.947], [8.312, 6.15, 7.517], [1.596, 6.006, 7.852], [3.619, 4.796, 2.895], [10.777, 4.151, 1.745], [2.03, 9.002, 10.061], [9.225, 2.295, 6.47]], "O": [[9.875, 9.64, 5.089], [10.269, 5.844, 9.111], [10.883, 10.741, 7.68], [10.958, 6.916, 6.091], [6.59, 2.038, 10.335], [6.929, 2.34, 6.911], [9.337, 8.031, 1.616], [9.232, 8.693, 7.844], [2.801, 7.984, 1.014], [8.988, 5.341, 0.602], [0.071, 3.631, 4.166], [5.027, 6.105, 4.481], [1.604, 5.209, 1.754], [1.769, 1.548, 0.394], [3.609, 10.575, 3.556], [9.026, 0.286, 0.131], [8.437, 3.672, 8.985], [0.423, 8.639, 3.378], [3.754, 6.909, 6.871], [2.942, 1.547, 6.165], [7.203, 10.287, 8.725], [3.646, 4.63, 8.1], [1.28, 4.435, 9.712], [0.447, 1.153, 5.325], [8.771, 4.572, 5.696], [5.583, 4.171, 1.532], [5.983, 0.18, 5.326], [7.65, 9.156, 3.229], [10.493, 2.735, 10.799], [4.256, 1.837, 0.297], [6.505, 9.566, 0.336], [5.559, 7.037, 10.919], [9.818, 10.662, 2.509], [4.795, 2.045, 8.241], [8.58, 1.339, 4.604], [2.983, 6.825, 9.575], [5.604, 8.904, 5.069], [4.985, 1.312, 2.772], [8.118, 7.367, 5.082], [3.805, 10.463, 0.603], [5.642, 4.692, 9.982], [10.565, 1.92, 2.216], [9.09, 1.168, 8.765], [1.138, 8.286, 8.103], [2.635, 6.875, 3.506], [2.47, 4.559, 5.409], [7.092, 0.246, 2.121], [6.126, 5.018, 7.391], [1.402, 9.916, 5.74], [2.56, 2.509, 3.117], [10.412, 6.176, 3.343], [2.761, 11.16, 8.702], [4.73, 8.977, 9.693], [0.39, 7.416, 0.138], [6.847, 6.533, 2.085], [7.784, 6.643, 9.914], [0.059, 10.415, 10.432], [6.421, 7.687, 7.891], [4.862, 3.359, 5.066], [5.144, 8.633, 2.668], [0.835, 2.119, 8.29], [11.021, 4.205, 7.003], [1.275, 11.06, 2.303], [8.81, 8.913, 10.511], [8.05, 2.685, 1.342]], "Zr": [[4.719, 6.378, 8.91], [10.981, 8.841, 6.761], [4.412, 5.067, 6.159], [0.28, 10.638, 4.066], [1.275, 7.206, 2.042], [0.096, 0.627, 0.766], [9.539, 10.444, 9.222], [5.09, 1.764, 6.136], [9.71, 6.964, 10.802], [5.954, 2.25, 1.282], [6.861, 5.512, 0.408], [6.442, 7.381, 3.821], [9.564, 8.077, 3.632]]}}, "run_times": ["melt and quench on the learned potential PET-MAD-S 1.6 (with VASP's single points, to correct its pressure), 6 runs (97 to 102 atoms): 5,037 to 9,894 s each on 4 vCPUs (AMD EPYC).", "r²SCAN+rVV10 relaxation in VASP, 6 runs (97 to 102 atoms): 474 to 1,814 s each on 16 vCPUs (AMD EPYC, Intel Xeon).", "r²SCAN response to a field in VASP, 4 runs (97 to 102 atoms): 2,127 to 4,084 s each on 16 vCPUs (AMD EPYC, Intel Xeon).", "r²SCAN+rVV10 force constants in VASP, 4 runs (97 to 102 atoms): 899 to 1,404 s each on 16 vCPUs (AMD EPYC, Intel Xeon).", "r²SCAN+rVV10 elastic constants in VASP, 6 runs (97 to 102 atoms): 1,483 to 3,264 s each on 16 vCPUs (AMD EPYC, Intel Xeon).", "HSE06 levels in VASP, 4 runs (97 to 102 atoms): 374 to 508 s each on 16 vCPUs (AMD EPYC, Intel Xeon).", "r²SCAN optical spectrum in VASP, 4 runs (97 to 102 atoms): 827 to 1,384 s each on 16 vCPUs (AMD EPYC, Intel Xeon)."]}